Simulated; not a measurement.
{"formula": "CsCaUBr6", "space_group": "P-31c", "property": "band gap", "method": {"name": "HSE06, without phonons or spin–orbit coupling", "program": "dft", "known_error": "We have no test on such magnets, and in our tests on four magnetic dioxides of actinides HSE06 missed the measured gap by 0.3 eV on average."}, "notes": ["HSE06's band edges were sought on its k-mesh, at points where the ground state's bands lie at or near their edges, and where its own levels pointed to a narrower gap. So a place that symmetry doesn't fix is usually taken from those bands, and is only rough.", "Spin–orbit coupling, which is left out, splits a partly filled f shell, and may change this gap markedly.", "Coordinates of k are in the reciprocal axes of the conventional cell.", "The remaining notes are on the crystal's structure and ground state.", "The ground state's moments on uranium are the spins alone, without the orbital moments that spin–orbit coupling brings. The real moments on uranium, and their order, may be quite different, or they may vanish.", "r²SCAN+U can choose the wrong magnetic order, or give one to a crystal that really has none."], "caution": "The crystal's structure or ground state is in some doubt; see the notes after the results.", "values": {"band_gap_eV": 3.33, "gap_type": "direct", "valence_top_at": "near k = (0.36, 0.29, 0.11)", "conduction_bottom_at": "near k = (0.36, 0.29, 0.11)", "least_direct_gap_eV": 3.33, "band_gap_with_spin_orbit_eV": null, "sizes_of_the_largest_moments_within_atomic_spheres_μB": {"U": 2.79}}, "structure": {"cell": {"a": 7.603, "c": 15.798}, "sites": [["Cs", "2b", 0, 0, 0], ["Ca", "2c", "1/3", "2/3", 0.25], ["U", "2d", "2/3", "1/3", 0.25], ["Br", "12i", 0.0029, 0.3774, 0.1441]], "relaxed_in": "r²SCAN+U (U = 1 eV on uranium)", "starting_structure": "a calculated one from the Alexandria database"}, "ground_state": {"method": "r²SCAN+U", "program": "dft", "energy_above_hull_meV_per_atom": 22, "band_gap_eV": 2.54, "band_gap_with_spin_orbit_eV": 2.29, "magnetic_order": "ferromagnetic", "kind_of_order_is_decided_in_this_method": false}, "notes_on_the_results": {"notes": ["Both edges belong to the majority spin.", "The conduction bands are as low at M, to within 0.01 eV.", "HSE06 with spin–orbit coupling isn't set up here for magnets. The change that the coupling makes in r²SCAN+U would leave a gap of 3.08 eV, but what it does to this partly filled shell there needn't hold in HSE06.", "The remaining notes are on the crystal's structure and ground state.", "The magnetic order is undecided, since the lowest states are too close to rank with confidence. The spins lie 7.6 Å or more apart and hardly couple, so they would be paramagnetic at all but the lowest temperatures."]}, "run_times": {"this_property": ["HSE06 single point with band energies, 2 runs (18 atoms, 12 k-points, bands at 3 k-points, spin-polarised): 6.5 to 7.7 min each on 32 vCPUs (Intel Xeon).", "PBEsol+U single point, 7 runs (18 atoms, 4 k-points, spin-polarised): 19 s to 4.5 min each on 4 vCPUs (Intel Xeon), summing to 20 min.", "PBEsol+U search for the lowest filling of the orbitals (18 atoms, 4 k-points, spin-polarised, light settings): 8.8 min on 4 vCPUs (Intel Xeon).", "Together these used 9.5 vCPU-hours."]}}